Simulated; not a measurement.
{"formula": "MgSe2O5", "space_group": "Pbcn", "property": "large polarons", "method": {"name": "r²SCAN, by Fröhlich's model and Feynman's solution of it, from the band masses, the Born charges and the vibrations at Γ", "program": "dft", "known_error": "In our tests on six simple semiconductors and halides, the electrons' coupling lay within 20% of the value that follows from measurements in five (listed by Devreese, arXiv:cond-mat/0004497) and was half of it in CuCl (whose measured phonon we took from memory), and holes, edges of d or f bands and compounds of Pb, Bi or Po weren't tested."}, "notes": ["Spin–orbit coupling is left out. Where an edge is made of the levels of Se, other than s levels, it can change that carrier's mass severalfold, and the other values change with the mass.", "Masses are in electron masses, at the polar phonons' energy from each band edge, and α is the Fröhlich coupling. The model leaves out short-range forces, which can trap a carrier whatever its α.", "The remaining notes are on the crystal's structure and ground state.", "The gap in r²SCAN is typically 20 to 30% too narrow, by our tests."], "structure": {"cell": {"a": 6.825, "b": 10.39, "c": 6.044}, "sites": [["Mg", "4c", 0, 0.0601, 0.25], ["Se", "8d", 0.1329, 0.3456, 0.0304], ["O", "4c", 0, 0.4315, 0.25], ["O", "8d", 0.1576, 0.0679, 0.5477], ["O", "8d", 0.1912, 0.2086, 0.1572]], "relaxed_in": "r²SCAN", "starting_structure": "a calculated one from the Materials Project"}, "values": {"electron_frohlich_coupling": 3.13, "electron_polaron_binding_meV": 197, "electron_polaron_mass_m_e": 2.5, "hole_frohlich_coupling": 3.38, "hole_polaron_binding_meV": 215, "hole_polaron_mass_m_e": 3.4, "mean_longitudinal_polar_phonon_meV": 61}, "ground_state": {"method": "r²SCAN", "program": "dft", "energy_above_hull_meV_per_atom": 0, "magnetic_order": "none"}, "notes_on_the_results": {"notes": ["ε∞ is 3.47 and ε₀ is 8.73, and 1/ε∞ − 1/ε₀, as a mean over directions, is 0.171. The longitudinal polar modes that screen most lie between 22 and 109 meV. One mean stands for them only roughly.", "Electrons, at Γ: the conductivity mass is 1.3, and α uses ⟨√m⟩² = 1.3. Summed over the polar modes, α is 3.13, and with a mean phonon of 60 meV the length √(ħ/2mω) is 6.9 Å. The polaron is bound by 197 meV, and its mass is 2.5.", "Holes, at Γ: the conductivity mass is 1.3, and α uses ⟨√m⟩² = 1.5. Summed over the polar modes, α is 3.38, and with a mean phonon of 61 meV the length √(ħ/2mω) is 6.4 Å. The polaron is bound by 215 meV, and its mass is 3.4. With the band's anisotropy, the coupling is taken to add to the polaron's mass as α = 4.20 would in a round band. By direction and band, the masses run from about 0.58 to 3.8 or more, so one mass stands for them only roughly."]}, "run_times": {"this_property": ["r²SCAN DFPT Γ-point phonons, permittivity and Born charges with their ground state (32 atoms, 24 k-points, further k-points of its own for the field's response): 2.1 min on 16 vCPUs (AMD EPYC).", "r²SCAN single point with band energies (32 atoms, 24 k-points, bands at 56 k-points): 18 s on 16 vCPUs (Intel Xeon).", "Together these used 38 vCPU-minutes."]}}